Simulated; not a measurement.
{"material": "β-AlIn₀.₂₅Ga₀.₇₅O₃/β-Ga₂O₃ on β-Al₀.₅Ga₁.₅O₃(001)", "family": "junctions of β-Ga₂O₃'s alloys", "design": {"substrate": "beta-Al0.5Ga1.5O3", "face": "001", "first": "beta-AlIn0.25Ga0.75O3", "second": "beta-Ga2O3"}, "junction": "β-AlIn₀.₂₅Ga₀.₇₅O₃/β-Ga₂O₃ on β-Al₀.₅Ga₁.₅O₃(001)", "structure": "β-gallia", "substrate": "β-Al₀.₅Ga₁.₅O₃", "face": "(001)", "method": {"program": "dft", "version": "0.2.0 for most permittivities and relaxations of superlattices", "settings": "PAW at 520 eV. Each layer is relaxed in r²SCAN as a strained bulk crystal. Its band edges are those of a dielectric-dependent hybrid, which is PBE0 with its share of exact exchange set once to the inverse of the layer's electronic permittivity in r²SCAN. r²SCAN adds the shifts from a finer k-mesh and from spin–orbit coupling. The potentials at the atoms of an r²SCAN superlattice line up the two layers, whose middles are held while the interfaces relax, and the barriers are the mean of its two interfaces'."}, "check_against_measurements": {"summary": "The barrier for electrons was compared with 10 measured junctions of β-(Al,Ga)₂O₃ on β-Ga₂O₃ (Bhuiyan et al., 2020, 2021 and 2023; Wakabayashi et al., 2018), each a valence offset from photoemission plus measured gaps, with up to 52% Al, which was rounded to eighths. Its mean error was 0.07 eV in a value and 0.12 eV in a change between two junctions, but nine of the ten come from one laboratory and are uncertain by 0.15 to 0.2 eV, and four are on (100), which isn't offered here since its calculated value depends by up to 0.2 eV on where the alloy's cell is cut. The barrier for holes, on which the type of alignment rests, failed its check, and the face's effect, alloys with In or more Al, other substrates and the gaps are unchecked.", "properties": {"barrier for electrons": {"bar": "met", "least_change_taken_as_resolved": "0.2 eV"}}, "failed": {"barrier for holes": "an error in a change of 0.133 eV, against a bar of 0.06 and 0.125 for predicting no change"}}, "warnings": "An alloy is one small ordered cell, the interfaces are undoped, and the atoms don't vibrate. Whether a layer could be grown, or would relax its strain, separate or take another structure, is untested.", "definitions": "The barrier for electrons is the second layer's conduction edge less the first's, and that for holes is the first's valence edge less the second's. Of the four methods, the last is the result, and the only one that the check against measurements speaks of. The substrate only sets the lattice in the plane. Strain is positive under tension, against a lattice that in an alloy is interpolated linearly between calculated ones.", "barriers_from_the_first_layer_into_the_second_eV": {"r²SCAN": {"electrons": -0.48, "holes": 0.105}, "HSE06": {"electrons": -0.414, "holes": 0.08}, "dielectric-dependent hybrid": {"electrons": -0.518, "holes": -0.12}, "that hybrid with spin–orbit coupling": {"electrons": -0.518, "holes": -0.12}}, "calculated_alignment": "straddling (type I)", "layers": [{"material": "β-AlIn₀.₂₅Ga₀.₇₅O₃", "is_an_ordered_model_of_an_alloy": true, "strains_along_the_cell_vectors_in_the_plane_percent": [-0.58, -0.46], "principal_strains_in_the_plane_percent": [-0.58, -0.46], "strain_along_the_growth_percent": 0.59, "mean_bonds_A": {"In–O": 2.127, "Al–O": 1.947, "Ga–O in tetrahedra": 1.837, "Al–O in tetrahedra": 1.793}, "electronic_permittivity_r2scan": 3.4, "share_of_exact_exchange": 0.294, "orbitals_of_the_edges_r2scan": {"valence": {"O 2p": 0.98, "Al 3p": 0.007}, "conduction": {"O 2s": 0.286, "O 2p": 0.093, "In 5s": 0.167, "Al 3s": 0.135, "Al 3p": 0.008, "Ga 4s": 0.295, "Ga 4p": 0.013}}, "gap_eV": {"r²SCAN": 3.495, "HSE06": 4.602, "dielectric-dependent hybrid": 5.788, "that hybrid with spin–orbit coupling": 5.789}, "structure_before_relaxing_A": {"symbols": ["O", "O", "O", "O", "O", "O", "O", "O", "O", "O", "O", "O", "In", "Al", "Al", "Al", "Ga", "Ga", "Al", "Ga"], "cell": [[12.142, 0.0, 0.0], [0.0, 3.007, 0.0], [-1.34492, 0.0, 5.626649]], "positions": [[1.855489, 0.0, 0.618931], [7.926489, 1.5035, 0.618931], [5.676788, 0.0, 1.446049], [11.747788, 1.5035, 1.446049], [9.453704, 0.0, 2.458845], [3.382704, 1.5035, 2.458845], [1.343376, 0.0, 3.167803], [7.414376, 1.5035, 3.167803], [5.120292, 0.0, 4.1806], [-0.950708, 1.5035, 4.1806], [8.941591, 0.0, 5.007717], [2.870591, 1.5035, 5.007717], [7.591415, 0.0, 1.766768], [1.520415, 1.5035, 1.766768], [3.205665, 0.0, 3.859881], [9.276665, 1.5035, 3.859881], [10.773511, 0.0, 1.153463], [4.702511, 1.5035, 1.153463], [0.023569, 0.0, 4.473186], [6.094569, 1.5035, 4.473186]]}, "structure_after_relaxing_A": {"symbols": ["O", "O", "O", "O", "O", "O", "O", "O", "O", "O", "O", "O", "In", "Al", "Al", "Al", "Ga", "Ga", "Al", "Ga"], "cell": [[12.142, 0.0, 0.0], [0.0, 3.007, 0.0], [-1.358685, 0.0, 5.641999]], "positions": [[1.818095, -0.0, 0.635304], [8.01884, 1.5035, 0.459931], [5.492063, -0.0, 1.356547], [11.831019, 1.5035, 1.49866], [9.606946, 0.0, 2.607539], [3.256989, 1.5035, 2.448417], [1.301567, -0.0, 3.193098], [7.499597, 1.5035, 3.346275], [4.977117, -0.0, 4.099748], [-0.854379, 1.5035, 4.27334], [9.122753, 0.0, 5.049435], [2.80636, 1.5035, 4.897294], [7.559578, 0.0, 1.806916], [1.479617, 1.5035, 1.792121], [3.116192, -0.0, 3.788728], [9.426692, 1.5035, 3.95956], [10.837628, 0.0, 1.202224], [4.491803, 1.5035, 1.050147], [0.056141, 0.0, 4.528672], [5.988531, 1.5035, 4.426039]]}}, {"material": "β-Ga₂O₃", "is_an_ordered_model_of_an_alloy": false, "strains_along_the_cell_vectors_in_the_plane_percent": [-0.91, -1.05], "principal_strains_in_the_plane_percent": [-1.05, -0.91], "strain_along_the_growth_percent": 0.63, "mean_bonds_A": {"Ga–O": 1.989, "Ga–O in tetrahedra": 1.839}, "electronic_permittivity_r2scan": 3.76, "share_of_exact_exchange": 0.266, "orbitals_of_the_edges_r2scan": {"valence": {"O 2p": 0.986, "Ga 3d": 0.007}, "conduction": {"O 2s": 0.321, "O 2p": 0.009, "Ga 4s": 0.654, "Ga 4p": 0.015}}, "gap_eV": {"r²SCAN": 3.12, "HSE06": 4.268, "dielectric-dependent hybrid": 5.15, "that hybrid with spin–orbit coupling": 5.15}, "structure_before_relaxing_A": {"symbols": ["O", "O", "O", "O", "O", "O", "O", "O", "O", "O", "O", "O", "Ga", "Ga", "Ga", "Ga", "Ga", "Ga", "Ga", "Ga"], "cell": [[12.142, 0.0, 0.0], [0.0, 3.007, 0.0], [-1.394873, 0.0, 5.67463]], "positions": [[1.849994, 0.0, 0.624209], [7.920994, 1.5035, 0.624209], [5.66395, 0.0, 1.45838], [11.73495, 1.5035, 1.45838], [9.431875, 0.0, 2.479813], [3.360875, 1.5035, 2.479813], [1.315253, 0.0, 3.194816], [7.386253, 1.5035, 3.194816], [5.083177, 0.0, 4.21625], [-0.987823, 1.5035, 4.21625], [8.897133, 0.0, 5.05042], [2.826133, 1.5035, 5.05042], [7.57573, 0.0, 1.781834], [1.50473, 1.5035, 1.781834], [3.171397, 0.0, 3.892796], [9.242397, 1.5035, 3.892796], [10.763271, 0.0, 1.163299], [4.692271, 1.5035, 1.163299], [-0.016144, 0.0, 4.51133], [6.054856, 1.5035, 4.51133]]}, "structure_after_relaxing_A": {"symbols": ["O", "O", "O", "O", "O", "O", "O", "O", "O", "O", "O", "O", "Ga", "Ga", "Ga", "Ga", "Ga", "Ga", "Ga", "Ga"], "cell": [[12.142, 0.0, 0.0], [0.0, 3.007, 0.0], [-1.383203, 0.0, 5.676808]], "positions": [[1.869191, 0.0, 0.626473], [7.940191, 1.5035, 0.626473], [5.665795, -0.0, 1.442296], [11.736795, 1.5035, 1.442296], [9.440105, 0.0, 2.485892], [3.369105, 1.5035, 2.485892], [1.318692, -0.0, 3.190916], [7.389692, 1.5035, 3.190916], [5.093002, 0.0, 4.234512], [-0.977998, 1.5035, 4.234512], [8.889607, -0.0, 5.050335], [2.818607, 1.5035, 5.050335], [7.559335, -0.0, 1.791732], [1.488335, 1.5035, 1.791732], [3.199462, -0.0, 3.885076], [9.270462, 1.5035, 3.885076], [10.735177, -0.0, 1.147103], [4.664177, 1.5035, 1.147103], [0.023621, 0.0, 4.529705], [6.094621, 1.5035, 4.529705]]}}], "superlattice": {"thicknesses_A": {"β-AlIn₀.₂₅Ga₀.₇₅O₃": 14.1, "β-Ga₂O₃": 14.2}, "atoms_held": [1, 4, 7, 10, 13, 16, 19, 21, 23, 25, 26, 28, 31, 34, 37, 39, 41, 44, 46, 48, 51, 53, 54, 56, 58, 60, 63, 66, 69, 72, 75, 78, 80, 82, 85, 88, 91, 93, 95, 98], "structure_before_relaxing_A": {"symbols": ["O", "O", "O", "O", "O", "O", "O", "O", "O", "O", "O", "O", "O", "O", "O", "O", "O", "O", "O", "O", "O", "O", "O", "O", "O", "O", "O", "O", "O", "O", "In", "In", "In", "Al", "Al", "Al", "Al", "Al", "Al", "Al", "Ga", "Ga", "Ga", "Ga", "Ga", "Ga", "Al", "Al", "Ga", "Ga", "O", "O", "O", "O", "O", "O", "O", "O", "O", "O", "O", "O", "O", "O", "O", "O", "O", "O", "O", "O", "O", "O", "O", "O", "O", "O", "O", "O", "O", "O", "Ga", "Ga", "Ga", "Ga", "Ga", "Ga", "Ga", "Ga", "Ga", "Ga", "Ga", "Ga", "Ga", "Ga", "Ga", "Ga", "Ga", "Ga", "Ga", "Ga"], "cell": [[12.142, 0.0, 0.0], [0.0, 3.007, 0.0], [5.28728, 0.0, 28.297018]], "positions": [[1.818095, 0.0, 0.635304], [12.60141, 0.0, 6.277303], [11.242725, 0.0, 11.919302], [8.01884, 1.5035, 0.459931], [6.660155, 1.5035, 6.10193], [5.30147, 1.5035, 11.743929], [5.492063, 0.0, 1.356547], [4.133378, 0.0, 6.998546], [2.774693, 0.0, 12.640545], [11.831019, 1.5035, 1.49866], [10.472334, 1.5035, 7.140659], [9.113649, 1.5035, 12.782658], [9.606946, 0.0, 2.607539], [8.248261, 0.0, 8.249538], [6.889576, 0.0, 13.891537], [3.256989, 1.5035, 2.448417], [1.898304, 1.5035, 8.090416], [12.681619, 1.5035, 13.732415], [1.301567, 0.0, 3.193098], [12.084882, 0.0, 8.835097], [7.499597, 1.5035, 3.346275], [6.140912, 1.5035, 8.988274], [4.977117, 0.0, 4.099748], [3.618432, 0.0, 9.741747], [11.287621, 1.5035, 4.27334], [9.928936, 1.5035, 9.915339], [9.122753, 0.0, 5.049435], [7.764068, 0.0, 10.691434], [2.80636, 1.5035, 4.897294], [13.589675, 1.5035, 10.539293], [7.559578, 0.0, 1.806916], [6.200893, 0.0, 7.448915], [4.842208, 0.0, 13.090914], [1.479617, 1.5035, 1.792121], [12.262932, 1.5035, 7.43412], [10.904247, 1.5035, 13.076119], [3.116192, 0.0, 3.788728], [13.899507, 0.0, 9.430727], [9.426692, 1.5035, 3.95956], [8.068007, 1.5035, 9.601559], [10.837628, 0.0, 1.202224], [9.478943, 0.0, 6.844223], [8.120258, 0.0, 12.486222], [4.491803, 1.5035, 1.050147], [3.133118, 1.5035, 6.692146], [13.916433, 1.5035, 12.334145], [12.198141, 0.0, 4.528672], [10.839456, 0.0, 10.170671], [5.988531, 1.5035, 4.426039], [4.629846, 1.5035, 10.068038], [9.922877, 0.0, 17.569874], [8.539674, 0.0, 23.246682], [3.851877, 1.5035, 17.569874], [14.610674, 1.5035, 23.246682], [13.719481, 0.0, 18.385698], [12.336278, 0.0, 24.062506], [7.648481, 1.5035, 18.385698], [6.265278, 1.5035, 24.062506], [5.351791, 0.0, 19.429294], [16.110588, 0.0, 25.106102], [11.422791, 1.5035, 19.429294], [10.039588, 1.5035, 25.106102], [10.755581, 0.0, 14.457509], [9.372378, 0.0, 20.134317], [7.989175, 0.0, 25.811125], [4.684581, 1.5035, 14.457509], [15.443378, 1.5035, 20.134317], [14.060175, 1.5035, 25.811125], [14.529891, 0.0, 15.501105], [13.146688, 0.0, 21.177914], [11.763485, 0.0, 26.854722], [8.458891, 1.5035, 15.501105], [7.075688, 1.5035, 21.177914], [5.692485, 1.5035, 26.854722], [6.184496, 0.0, 16.316928], [4.801293, 0.0, 21.993736], [15.56009, 0.0, 27.670544], [12.255496, 1.5035, 16.316928], [10.872293, 1.5035, 21.993736], [9.48909, 1.5035, 27.670544], [15.613021, 0.0, 18.735133], [14.229818, 0.0, 24.411941], [9.542021, 1.5035, 18.735133], [8.158818, 1.5035, 24.411941], [12.636351, 0.0, 15.151669], [11.253148, 0.0, 20.828478], [9.869945, 0.0, 26.505285], [6.565351, 1.5035, 15.151669], [5.182148, 1.5035, 20.828478], [15.940945, 1.5035, 26.505285], [6.646863, 0.0, 18.090504], [5.26366, 0.0, 23.767313], [12.717863, 1.5035, 18.090504], [11.33466, 1.5035, 23.767313], [9.46051, 0.0, 15.796298], [8.077307, 0.0, 21.473106], [6.694104, 0.0, 27.149914], [3.38951, 1.5035, 15.796298], [14.148307, 1.5035, 21.473106], [12.765104, 1.5035, 27.149914]]}, "structure_after_relaxing_A": {"symbols": ["O", "O", "O", "O", "O", "O", "O", "O", "O", "O", "O", "O", "O", "O", "O", "O", "O", "O", "O", "O", "O", "O", "O", "O", "O", "O", "O", "O", "O", "O", "In", "In", "In", "Al", "Al", "Al", "Al", "Al", "Al", "Al", "Ga", "Ga", "Ga", "Ga", "Ga", "Ga", "Al", "Al", "Ga", "Ga", "O", "O", "O", "O", "O", "O", "O", "O", "O", "O", "O", "O", "O", "O", "O", "O", "O", "O", "O", "O", "O", "O", "O", "O", "O", "O", "O", "O", "O", "O", "Ga", "Ga", "Ga", "Ga", "Ga", "Ga", "Ga", "Ga", "Ga", "Ga", "Ga", "Ga", "Ga", "Ga", "Ga", "Ga", "Ga", "Ga", "Ga", "Ga"], "cell": [[12.142, 0.0, 0.0], [0.0, 3.007, 0.0], [5.28728, 0.0, 28.297018]], "positions": [[1.837809, 0.0, 0.710523], [12.60141, 0.0, 6.277303], [11.256474, 0.0, 11.89704], [8.084137, 1.5035, 0.456935], [6.660155, 1.5035, 6.10193], [5.283846, 1.5035, 11.735707], [5.501117, 0.0, 1.381521], [4.133378, 0.0, 6.998546], [2.750179, 0.0, 12.628935], [11.823906, 1.5035, 1.456766], [10.472334, 1.5035, 7.140659], [9.117144, 1.5035, 12.779883], [9.614498, 0.0, 2.610797], [8.248261, 0.0, 8.249538], [6.842992, 0.0, 13.822716], [3.25875, 1.5035, 2.479605], [1.898304, 1.5035, 8.090416], [12.693274, 1.5035, 13.713937], [1.295385, 0.0, 3.202115], [12.084882, 0.0, 8.835097], [7.49789, 1.5035, 3.33722], [6.140912, 1.5035, 8.988274], [4.976647, 0.0, 4.110978], [3.618432, 0.0, 9.741747], [11.291369, 1.5035, 4.266293], [9.928936, 1.5035, 9.915339], [9.122753, 0.0, 5.049435], [7.76507, 0.0, 10.683744], [2.80636, 1.5035, 4.897294], [13.586359, 1.5035, 10.527288], [7.573935, 0.0, 1.789754], [6.200893, 0.0, 7.448915], [4.795562, 0.0, 13.070096], [1.467282, 1.5035, 1.833411], [12.262932, 1.5035, 7.43412], [10.918448, 1.5035, 13.046759], [3.123001, 0.0, 3.800887], [13.899507, 0.0, 9.430727], [9.425714, 1.5035, 3.956745], [8.068007, 1.5035, 9.601559], [10.815805, 0.0, 1.179788], [9.478943, 0.0, 6.844223], [8.122063, 0.0, 12.474664], [4.498453, 1.5035, 1.09394], [3.133118, 1.5035, 6.692146], [13.910608, 1.5035, 12.318151], [12.198141, 0.0, 4.528672], [10.839007, 0.0, 10.158017], [5.988531, 1.5035, 4.426039], [4.627542, 1.5035, 10.06031], [9.949439, 0.0, 17.581832], [8.539674, 0.0, 23.246682], [3.832395, 1.5035, 17.580104], [14.610674, 1.5035, 23.246682], [13.719481, 0.0, 18.385698], [12.340049, 0.0, 24.076671], [7.648481, 1.5035, 18.385698], [6.259211, 1.5035, 24.04515], [5.351791, 0.0, 19.429294], [16.124772, 0.0, 25.117832], [11.422791, 1.5035, 19.429294], [10.029443, 1.5035, 25.089754], [10.737091, 0.0, 14.408838], [9.372378, 0.0, 20.134317], [7.964717, 0.0, 25.792578], [4.692476, 1.5035, 14.604031], [15.443378, 1.5035, 20.134317], [14.083229, 1.5035, 25.79419], [14.484212, 0.0, 15.466727], [13.146688, 0.0, 21.177914], [11.714622, 0.0, 26.840396], [8.499372, 1.5035, 15.560249], [7.075688, 1.5035, 21.177914], [5.738145, 1.5035, 26.868156], [6.215338, 0.0, 16.35166], [4.801293, 0.0, 21.993736], [15.647229, 0.0, 27.696942], [12.239592, 1.5035, 16.305535], [10.872293, 1.5035, 21.993736], [9.387886, 1.5035, 27.613996], [15.613021, 0.0, 18.735133], [14.250594, 0.0, 24.408572], [9.542021, 1.5035, 18.735133], [8.137545, 1.5035, 24.405808], [12.586536, 0.0, 15.122382], [11.253148, 0.0, 20.828478], [9.83082, 0.0, 26.464777], [6.620271, 1.5035, 15.216172], [5.182148, 1.5035, 20.828478], [15.98039, 1.5035, 26.531019], [6.658031, 0.0, 18.113954], [5.26366, 0.0, 23.767313], [12.708659, 1.5035, 18.08495], [11.33466, 1.5035, 23.767313], [9.502051, 0.0, 15.800755], [8.077307, 0.0, 21.473106], [6.726817, 0.0, 27.204795], [3.320325, 1.5035, 15.835412], [14.148307, 1.5035, 21.473106], [12.73749, 1.5035, 27.055282]]}}, "run_times": ["r²SCAN relaxation of a strained layer in the DFT code, 2 runs (20 atoms): 13 to 74 s each on 16 vCPUs (AMD EPYC, Intel Xeon).", "r²SCAN bands and permittivity of a strained layer in the DFT code, 2 runs (20 atoms): 66 to 75 s each on 16 vCPUs (AMD EPYC).", "r²SCAN, HSE06, dielectric-dependent hybrid and spin–orbit levels of a strained layer in the DFT code, 2 runs (20 atoms): 74 to 167 s each on 16 vCPUs (AMD EPYC).", "r²SCAN relaxation of the superlattice (100 atoms): 153 s on 16 vCPUs (Intel Xeon)."]}